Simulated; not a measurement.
{"formula": "EuPb2Bi", "space_group": "P4/mmm", "property": "optical response and colour of a metal", "method": {"name": "r²SCAN+rVV10", "program": "dft", "known_error": "In our tests on 21 metals, its reflectance near 633 nm missed the measured one by 4 percentage points in the median, but by 19 to 28 in copper, TiN and AuAl₂, and in an earlier test by 38 in VN."}, "notes": ["The spectrum is that of independent particles, without local fields or spin–orbit coupling. The free electrons' damping isn't calculated, but taken as 0.1 eV. The transitions between bands are smeared by 0.1 eV, and their lifetimes, which would smooth peaks and dips, are left out.", "A reflectance is a flat surface's at normal incidence, and the colour is that of its mirror reflection in daylight. They and ε are means over polarisations. The film is free-standing and has that mean ε, and the sunlight is AM1.5G. The sphere is far smaller than the wavelength, and a value for a range is a mean over photon energy.", "These are the figures of the magnetic order that is given, and can change much with that order. The plasma energy and colour can be far off if the moments are false. r²SCAN+rVV10 misplaces the f levels of Eu, so the transitions from or to them are unreliable.", "The lowest plasmon is taken as the first energy at which ε₁ rises through zero with an ε₂ under 2, or under 5 if that zero is sharp. The strongest peak of energy loss can lie far higher. Over 8 eV ε₁ often grazes zero, so the plasmon can be many eV wide, and another zero could have counted. Its energy hasn't been tested against measurement.", "The remaining notes are on the crystal's structure and ground state.", "r²SCAN puts Eu's filled 4f levels too high, which narrows the gap of a compound of divalent Eu or closes it, and its volume can be 5% too small."], "caution": "The crystal's structure or ground state is in some doubt; see the notes after the results.", "structure": {"cell": {"a": 4.835, "c": 5.107}, "sites": [["Eu", "1a", 0, 0, 0], ["Pb", "2e", 0, 0.5, 0.5], ["Bi", "1c", 0.5, 0.5, 0]], "relaxed_in": "r²SCAN+rVV10", "starting_structure": "a calculated one from the Alexandria database"}, "values": {"unscreened_plasma_energy_of_free_electrons_eV": 5.52, "least_unscreened_plasma_energy_over_polarisations_eV": 4.99, "polarisation_of_plasmon_and_onset": "along c", "lowest_plasmon_eV": 12.5, "interband_onset_eV": null, "reflectance_percent": {"450 nm": 69, "550 nm": 75, "633 nm": 74, "650 nm": 74}, "permittivity_at_633_nm": {"ε1": -19, "ε2": 22}, "interband_ε2": {"0.5 eV": 92, "0.75 eV": 81, "1 eV": 57, "1.25 eV": 41, "1.5 eV": 31, "2 eV": 21, "3 eV": 9.0, "5 eV": 5.5}, "plasmonic_quality_−ε1/ε2_at_633_nm": 0.89, "colour_CIELAB": {"L*": 89, "a*": -2, "b*": 4, "C*": 5}, "sunlight_absorbed_by_an_opaque_piece_percent": 25, "daylight_through_a_10_nm_film_percent": 20, "width_of_hyperbolic_range_eV": 0.0, "absorption_of_a_small_sphere_in_water_um2_per_um3": {"400 to 700 nm": 15, "700 to 1350 nm": 2.8}, "mean_interband_ε2_from_800_to_2500_nm": 59}, "ground_state": {"method": "r²SCAN+rVV10", "program": "dft", "energy_above_hull_meV_per_atom": 12, "magnetic_order": "antiferromagnetic"}, "notes_on_the_results": {"notes": ["The free electrons' plasma energy is 5.52 eV (5.0 across c and 6.5 along c). The plasmon is given for light polarised along c, where the crystal conducts best. With the transitions between bands, the lowest plasmon lies at 12.50 eV, where that polarisation's ε₁ rises through zero and ε₂, with the free electrons' part, is 0.54.", "For light polarised along c, the ε₂ of the transitions between bands is already over 1 at 0.3 eV, the lowest energy that is looked at, so no onset is given. A clear window, in which it stays under 1 just above the plasmon, is looked for only where the plasmon lies under 5 eV.", "The absorption of a small sphere of it in water has no strong, clear peak between 0.5 and 5 eV, but rises to 96 μm² per μm³ by 5 eV. The sphere's plasmon needs ε₁ near −3.5 and a small ε₂.", "The remaining notes are on the crystal's structure and ground state.", "r²SCAN+rVV10 can choose the wrong magnetic order in a metal."]}, "run_times": {"this_property": ["r²SCAN+rVV10 single point with independent-particle optics (8 atoms, 384 k-points, 192-point k-mesh for the optics, 151 bands, k·p interpolation between the k-points, spin-polarised): 1.7 min on 16 vCPUs (Intel Xeon)."]}}